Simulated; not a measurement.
{"formula": "PbOs(PO4)2", "space_group": "C2/m", "property": "band gap", "method": {"name": "HSE06, without phonons or spin–orbit coupling", "program": "our DFT code", "known_error": "In our one test on a magnet of a 4d or 5d metal HSE06's gap was about 2 eV wider than the measured one, and in 44 magnetic insulators of 3d metals it missed by 0.7 eV on average."}, "notes": ["Whether the gap is direct is judged in the zone of the magnetic cell, which is twice as large as the crystal's primitive cell and folds its bands.", "Spin–orbit coupling, which is left out, may change this gap.", "The remaining notes are on the crystal's structure and ground state.", "The magnetic orders were compared without spin–orbit coupling, which is strong on Os, and can change which is lowest.", "r²SCAN can choose the wrong magnetic order, or give one to a crystal that really has none."], "structure": {"cell": {"a": 8.039, "b": 5.218, "c": 7.553, "beta": 93.85}, "sites": [["Pb", "2a", 0, 0, 0], ["Os", "2c", 0, 0, 0.5], ["P", "4i", 0.3677, 0, 0.7128], ["O", "4i", 0.2408, 0, 0.5511], ["O", "4i", 0.3022, 0, 0.895], ["O", "8j", 0.0217, 0.2561, 0.303]], "relaxed_in": "r²SCAN", "starting_structure": "a calculated one from the Alexandria database"}, "values": {"band_gap_eV": 1.93, "gap_type": "indirect", "least_direct_gap_eV": 2.06, "band_gap_with_spin_orbit_eV": null}, "ground_state": {"method": "r²SCAN", "program": "our DFT code", "energy_above_hull_meV_per_atom": 17, "band_gap_eV": 0.6, "band_gap_with_spin_orbit_eV": 0.51, "magnetic_order": "antiferromagnetic"}, "repeats": [{"of": "relaxation and ground state", "report": ["Where the record gives no value, any figure that this repeat has for it isn't a value either.", "VASP relaxed PbOs(PO₄)₂ again in r²SCAN, from our DFT code's structure but with its own starting spins, with VASP's own PAW files and energies of the elements. Our DFT code's values are in brackets.", "It has space group C2/m, with a = 8.039 Å (8.039 Å), b = 5.215 Å (5.218 Å), c = 7.560 Å (7.553 Å), β = 93.91° (93.85°), and no atom shifted by more than 0.004 Å within the cell.", "Formation energy: −1.897 eV per atom (−1.889).", "Volume: 13.18 Å³ per atom (13.17).", "Gap in HSE06: 1.96 eV (1.93).", "Gap in r²SCAN: 0.68 eV (0.60).", "Net moment: 0.00 μB per formula unit (0.00).", "Largest site moment: 0.96 μB (0.95).", "Magnetism: antiferromagnetic, with no net moment. Spins are opposed in half of the Os–Os pairs at 4.79 Å and in all at 5.22 Å. The spins form alternating (110) layers, 4.4 Å apart. The moments within atomic spheres, whose radii are about 0.4 of each atom's shortest bond and so grow with it, are Os ±0.96, O1 ±0.08, O3 ±0.03 μB.", "This is the lowest state found from seven collinear starts. On the structure relaxed from parallel spins, rougher runs with fewer k-points give the states these energies in meV per Os, by the share of Os–Os pairs that are opposed: this order (half at 4.79 Å and none at 7.56 Å), −9.7; all at 4.79 Å and none at 7.56 Å, −8.5; half at 4.79 Å and all at 7.56 Å, −5.4; all at 4.79 Å and all at 7.56 Å, −4.6; parallel, 0. With each relaxed and with the full k-points, this state lies 9.1 meV per Os below parallel spins. The list leaves out further states, from +0.1 up.", "This order shifts atoms by up to 0.01 Å, which is averaged out in the structure above.", "For the gap, VASP ran HSE06 on a coarse k-mesh. Its gap is corrected by the change in our DFT code's from that mesh to the ground state's, which is under 0.01 eV."], "run_times": {"this_calculation": ["The learned potential PET-OMat, finite-difference Hessian to precondition DFT's relaxation, 3 runs: from 8 s (12 atoms) to 9 s (24 atoms) on 4 vCPUs (Intel Xeon), summing to 25 s.", "Our DFT code, HSE06 single point with band energies (24 atoms, 3 k-points, bands at 2 k-points, spin-polarised): 27 s on 16 vCPUs (Intel Xeon)."]}}], "notes_on_the_results": {"notes": ["HSE06 with spin–orbit coupling isn't set up here for magnets. The change that the coupling makes in r²SCAN would leave a gap of 1.84 eV, but what it does to this partly filled shell there needn't hold in HSE06."]}, "run_times": {"this_property": ["Our DFT code, HSE06 single point with band energies (24 atoms, 30 k-points, bands at 8 k-points, spin-polarised): 2.6 min on 16 vCPUs (Intel Xeon)."]}}